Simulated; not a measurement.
{"formula": "La2Si2O7", "space_group": "P1", "property": "point defect", "of": {"defect": "Zr on La's site", "site": ["La", "1a", 0.3081, 0.003, 0.4921]}, "method": {"name": "r²SCAN supercell at one k-point, searched from several starting structures in PBEsol, corrected for its size, and set against HSE06's band edges", "program": "VASP 6.6.1, with our DFT code for the band edges and the permittivity, and pydefect 0.10.1 for the correction"}, "notes": ["Each charge's spin was chosen at a k-point that splits degenerate levels, and in PBEsol unless another came close there, so a higher one may be the true one. Only the nearest neighbours are listed, so longer bonds may be left out. HSE06 often makes so wide a gap too narrow, by a few tenths of an eV or, in the widest, by over 2 eV, so levels may lie further from one edge or both than is given, and one just inside the true gap may be missed. The edges' error also passes into the formation energies of charged states, and of those with a shallow or localised carrier.", "The remaining notes are on the crystal's structure and ground state.", "The gap in r²SCAN is typically 20 to 30% too narrow, by our tests."], "caution": "Some of these results are doubtful; see the notes after them.", "values": {"host_band_gap_eV": 6.16, "stable_charges": [1, 0], "further_charges_may_be_stable": true, "transition_levels": [{"charges": "+1/0", "above_valence_band_eV": 4.96, "below_conduction_band_eV": 1.2}], "formation_energy_with_fermi_level_at_valence_band_top_eV": {"+1": -2.92, "0": 2.04}, "formation_energy_with_fermi_level_in_mid_gap_eV": 0.16, "growth_for_these_energies": {"favours_the_defect": "most", "chemical_potentials_from_elements_at_0_K_eV": {"Zr": -1.94, "La": -2.83}, "in_equilibrium_with": ["solid ZrSi from the Materials Project", "solid ZrSiO₄ from the Materials Project"]}, "unpaired_electrons": {"+1": 0, "0": 1}, "capture_of_a_carrier": {"charge_before": 0, "captures": "hole", "zero_phonon_line_eV": 4.96, "relaxation_energy_eV": 1.1, "mean_phonon_energy_meV": 69, "huang_rhys_factor": 16.0, "classical_barrier_to_nonradiative_capture_eV": 3.37, "emission_peak_if_radiative_eV": 3.86, "emission_width_at_300_K_eV": 0.7}}, "structure": {"cell": {"a": 6.768, "b": 6.952, "c": 6.988, "alpha": 63.68, "beta": 88.03, "gamma": 88.82}, "sites": [["La", "1a", 0, 0, 0], ["La", "1a", 0.0624, 0.5271, 0.481], ["La", "1a", 0.3081, 0.003, 0.4921], ["La", "1a", 0.5745, 0.4412, 0.8538], ["Si", "1a", 0.1111, 0.4818, 0.9661], ["Si", "1a", 0.4614, 0.8725, 0.0539], ["Si", "1a", 0.5766, 0.4371, 0.3561], ["Si", "1a", 0.8082, 0.0183, 0.497], ["O", "1a", 0.0267, 0.6077, 0.0987], ["O", "1a", 0.2397, 0.6227, 0.7421], ["O", "1a", 0.2565, 0.2794, 0.0967], ["O", "1a", 0.3138, 0.9631, 0.857], ["O", "1a", 0.3205, 0.8202, 0.2652], ["O", "1a", 0.3667, 0.3552, 0.4779], ["O", "1a", 0.5556, 0.6257, 0.107], ["O", "1a", 0.6385, 0.0407, 0.01], ["O", "1a", 0.6437, 0.8488, 0.6441], ["O", "1a", 0.6755, 0.2317, 0.3233], ["O", "1a", 0.7085, 0.5079, 0.4982], ["O", "1a", 0.9316, 0.3906, 0.874], ["O", "1a", 0.9541, 0.9165, 0.3747], ["O", "1a", 0.9636, 0.1155, 0.6073]], "relaxed_in": "r²SCAN", "starting_structure": "a guess, made by putting other elements into another crystal's structure, and relaxing or resizing it with learned potentials"}, "ground_state": {"method": "r²SCAN", "program": "our DFT code", "energy_above_hull_meV_per_atom": 18, "magnetic_order": "none"}, "notes_on_the_results": {"notes": ["Charges from +2 to −3 were calculated, in a supercell of 66 atoms whose images lie 9.6 Å apart. There, at one mean-value k-point, away from Γ, VASP relaxed 28 defect structures with PBEsol, and then, with r²SCAN, the best at each charge that the defect held. A relaxation stops, often at its first step in the second functional, once it is predicted to gain under 4 meV more in the first or 8 meV in the second, and that gain is counted. One that runs out of steps may have up to 50 meV left. The size correction (after Kumagai and Oba) uses a static permittivity of 11.5 to 14.9 by axis. Of three sites it is on the one that is lowest at a charge of +1, by 0.18 and 0.95 eV in PBEsol. Its other charges were started only there, and on another site its levels may differ. Of the four sites that La has, only three were calculated.", "Aligned by the mean electrostatic potential, HSE06's valence-band top lies 0.78 eV below r²SCAN's, and its conduction-band bottom 0.36 eV above r²SCAN's, whose gap is 5.02 eV with the supercell's settings. Unless it is said below, a deep level stays put while those edges move, so its depth changes by that edge's shift.", "It isn't clear whether one of its orbitals shifts with a band edge from r²SCAN to HSE06, which leaves its acceptor level (between 5.77 and 6.16 eV above the valence-band top) unsettled.", "At a charge of +1, it has 8 O at 2.16 to 2.62 Å, where La had 9 O at 2.43 to 2.90 Å (of which 1 O is now 3.36 Å away). At a charge of 0, with one unpaired electron and 90% of the atoms' spin on one Zr, it has 8 O at 2.25 to 2.70 Å, where La had 9 O at 2.43 to 2.90 Å (of which 1 O is now 3.34 Å away). At a charge of +2, with one unpaired electron and 77% of the atoms' spin on two O, it has 8 O at 2.14 to 2.62 Å, where La had 9 O at 2.43 to 2.90 Å (of which 1 O is now 3.41 Å away). At a charge of −3, with four unpaired electrons and 42% of the atoms' spin on one Zr, it has 6 O at 2.23 to 2.43 Å, where La had 9 O at 2.43 to 2.90 Å (of which 3 O are now 2.87 to 3.37 Å away), and one O atom has moved 0.8 Å away from the defect's site.", "At a charge of 0 the defect can capture a hole from the valence-band top, which frees 4.96 eV. The atoms then move, by 2.7 amu^½ Å in mass-weighted distance, and give 1.10 eV to phonons, so the emission peaks at 3.86 eV. Of that relaxation, 0.46 eV is the correction for the cell's size, mostly for the ions' polarisation beyond it. The motion and its forces are only those within the cell. By the forces that set off that motion, the phonons' mean energy is 69 meV, and so the Huang–Rhys factor is 16. That makes the band 0.65 eV wide at half its height in the cold, and 0.70 eV at 300 K. The two states' parabolas cross 3.4 eV up, which is the classical barrier to capture without light. Any error in HSE06's gap passes into these energies. Stiff modes rule the phonons' mean energy, so the Huang–Rhys factor is a lower bound. The hole is taken from its band's edge, though by this method it first traps itself in this crystal, by 1.00 eV, which would lower the zero-phonon line by as much. In our tests in GaN, this method's emission peaks were 0.15 to 0.9 eV too low.", "Where Zr has a partly filled d or f shell, its levels are less sure, since r²SCAN misplaces such a shell. Much of the conduction-band bottom lies on La, whose 4f levels r²SCAN misplaces, so the defect's levels are less sure than usual.", "At a charge of +2, but for the move of the valence-band top to HSE06's, holes are bound hardly more deeply than in the perfect crystal, if at all, and may lie on the host. So that charge isn't counted. The energy at a charge of −3 turns on whether one of its orbitals shifts with a band edge from r²SCAN to HSE06, so neither that nor its levels are settled. Whether a charge more positive than +1 is stable isn't known, since that turns on an energy that this method can't give. Whether a charge more negative than 0 is stable isn't known, since that turns on an energy that this method can't give.", "These numbers aren't settled, and are only for information. With the Fermi level at the valence-band top, the formation energy came out at −3.50 eV at a charge of +2, 8.17 eV at −1, 14.41 eV at −2 and 20.29 eV at −3. Counted from the valence-band top, the runs put the level (+2/+1) at 0.58 eV and the level (0/−3) at 6.08 eV.", "O₂ is taken as no richer than at 1000 K and 1 bar, and all else is at 0 K. With the Fermi level less than 2.92 eV above the valence-band top its energy is below zero, so it would form until it had pushed the Fermi level back.", "The remaining notes are on the crystal's structure and ground state.", "The crystal lies 18 meV per atom above another structure of this formula, in space group P4_1."], "on_the_method": {"known_error": "Twenty donors' levels were 0.15 eV from measured ones on average, but the seven deeper than 0.1 eV were 0.4 off and the worst 1.4; formation energies were 0.5 eV off for Schottky and Frenkel pairs, nearly all in halides, and a like calculation of neutral oxygen vacancies was 0.8 eV off."}}, "run_times": {"this_property": ["Our DFT code, r²SCAN single point (22 atoms, 36 k-points): 34 s on 4 vCPUs (Intel Xeon).", "Our DFT code, HSE06 single point with band energies (22 atoms, 3×3×3 k-mesh, bands at 2 k-points): 97 s on 16 vCPUs (AMD EPYC).", "Our DFT code, r²SCAN single point with band energies (22 atoms, 72 k-points, bands at 4 k-points): 18 s on 16 vCPUs (Intel Xeon).", "Our DFT code, r²SCAN DFPT Γ-point phonons, permittivity and Born charges with their ground state (22 atoms, 36 k-points, further k-points of its own for the field's response): 75 s on 16 vCPUs (AMD EPYC).", "pydefect, finite-size charge corrections, 34 runs: 2 to 3 s each on 4 vCPUs, summing to 80 s.", "Its runs, timed or not, include those on the perfect crystal, and any on an element, but not those behind its hull of competing phases."]}}